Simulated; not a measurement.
{"formula": "AlSbO4", "space_group": "Cmmm", "property": "infrared spectrum", "method": {"name": "r²SCAN, from the harmonic vibrations at Γ and the Born charges", "program": "dft", "known_error": "In our tests of r²SCAN on 200 measured infrared and Raman lines of 41 crystals, half of the frequencies were within 1.6% and nine in ten within 7%, soft ones worst, but no intensity was compared with a measurement."}, "notes": ["By symmetry, the optical modes are 2Ag + 2B1g + B2g + B3g, seen in Raman spectra alone; and 3B1u + 3B2u + 3B3u, seen in infrared spectra alone.", "Only a few kinds of bond are examined in naming a mode's motion, so it may also stretch others.", "The lines are at their harmonic, transverse frequencies. Stability away from Γ wasn't calculated. Intensities are areas, averaged over directions and for a mole of the formula as it's written. A relative one has the largest as 100, and is null where symmetry forbids the line. Brackets give the direction of the field that is absorbed. Only the main shares of the kinetic energy are given.", "The values leave out spin–orbit coupling.", "The remaining notes are on the crystal's structure and ground state.", "The gap in r²SCAN is typically 20 to 30% too narrow, by our tests."], "values": {"infrared_active_lines": 9, "strongest_line_cm-1": 487, "its_intensity_km_per_mol": 1614, "total_intensity_km_per_mol": 4828, "highest_polar_longitudinal_frequency_cm-1": 842, "lines": [{"frequency_cm-1": 165, "symmetry": "B1g", "relative_intensity": null, "raman_active": true, "kinetic_energy": "O 100%"}, {"frequency_cm-1": 239, "symmetry": "B1u (∥ c)", "relative_intensity": 2, "raman_active": false, "kinetic_energy": "Al 48%, Sb 31%, O 22%"}, {"frequency_cm-1": 317, "symmetry": "B3u (∥ a)", "relative_intensity": 39, "raman_active": false, "kinetic_energy": "O 79%"}, {"frequency_cm-1": 325, "symmetry": "B2u (∥ b)", "relative_intensity": 22, "raman_active": false, "kinetic_energy": "O 75%, Sb 25%"}, {"frequency_cm-1": 415, "symmetry": "B2u (∥ b)", "relative_intensity": 37, "raman_active": false, "kinetic_energy": "Al 87%", "motion": "stretches Al–O"}, {"frequency_cm-1": 429, "symmetry": "B2g", "relative_intensity": null, "raman_active": true, "kinetic_energy": "O 100%", "motion": "stretches Al–O"}, {"frequency_cm-1": 452, "symmetry": "B1g", "relative_intensity": null, "raman_active": true, "kinetic_energy": "O 100%"}, {"frequency_cm-1": 463, "symmetry": "B3u (∥ a)", "relative_intensity": 1, "raman_active": false, "kinetic_energy": "Al 70%, Sb 27%"}, {"frequency_cm-1": 487, "symmetry": "B1u (∥ c)", "relative_intensity": 100, "raman_active": false, "kinetic_energy": "O 57%, Al 37%", "motion": "stretches Al–O"}, {"frequency_cm-1": 554, "symmetry": "B3g", "relative_intensity": null, "raman_active": true, "kinetic_energy": "O 100%", "motion": "stretches Sb–O"}, {"frequency_cm-1": 613, "symmetry": "B1u (∥ c)", "relative_intensity": 7, "raman_active": false, "kinetic_energy": "O 92%", "motion": "stretches Sb–O"}, {"frequency_cm-1": 652, "symmetry": "B2u (∥ b)", "relative_intensity": 31, "raman_active": false, "kinetic_energy": "O 89%", "motion": "stretches Sb–O"}, {"frequency_cm-1": 660, "symmetry": "B3u (∥ a)", "relative_intensity": 60, "raman_active": false, "kinetic_energy": "O 88%", "motion": "stretches Sb–O and Al–O"}, {"frequency_cm-1": 672, "symmetry": "Ag", "relative_intensity": null, "raman_active": true, "kinetic_energy": "O 100%", "motion": "stretches Sb–O and Al–O"}, {"frequency_cm-1": 814, "symmetry": "Ag", "relative_intensity": null, "raman_active": true, "kinetic_energy": "O 100%", "motion": "stretches Sb–O and Al–O"}]}, "structure": {"cell": {"a": 6.287, "b": 6.453, "c": 3.016}, "sites": [["Al", "2a", 0, 0, 0], ["Sb", "2c", 0.5, 0, 0.5], ["O", "4h", 0.1895, 0, 0.5], ["O", "4i", 0, 0.2984, 0]], "relaxed_in": "r²SCAN", "starting_structure": "a calculated one from the Materials Project"}, "ground_state": {"method": "r²SCAN", "program": "dft", "energy_above_hull_meV_per_atom": 8, "magnetic_order": "none"}, "notes_on_the_results": {"notes": ["The Born charges, as means over directions and each element's atoms, are 3.37 for Al, 4.60 for Sb and −1.99 for O. A line's dipole needn't follow from the mean Born charges, since their principal values run from 3.75 to 5.45 for Sb and from −2.63 to −1.31 for O.", "The remaining notes are on the crystal's structure and ground state.", "The crystal lies 8 meV per atom above another structure of this formula, one from OQMD in space group I4_1md."]}, "run_times": {"this_property": ["r²SCAN DFPT Γ-point phonons, permittivity and Born charges with their ground state (6 atoms, 216 k-points, further k-points of its own for the field's response): 17 s on 4 vCPUs (Intel Xeon 6975P-C)."]}}